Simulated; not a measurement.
{"formula": "Cs2MnGeCl6", "space_group": "Fm-3m", "property": "Bader charges", "method": {"name": "r²SCAN+U+rVV10 (U = 1.7 eV on Mn), with Bader's analysis of the density", "program": "our DFT code", "known_error": "In our tests on over 100 crystals, our DFT code's and VASP's mean charges of an element differed by 0.01 e in the median, and by about 0.3 e at most, in perchlorates, where our DFT code's match a calculation with all the electrons."}, "notes": ["A Bader charge is not an oxidation state: in a salt it's usually smaller, and in an alloy it also counts how the atoms share the space.", "Our own script averages the atoms' charges, and gives any maximum of the density on a bond between two like atoms of a non-metal or metalloid to those atoms.", "The remaining notes are on the crystal's structure and ground state.", "In our tests on five chlorides and bromides, the gap in r²SCAN with a U was up to 1.5 eV too narrow.", "r²SCAN+U+rVV10 can choose the wrong magnetic order, or give one to a crystal that really has none."], "values": {"mean_charges_e": {"Cs": 0.88, "Mn": 1.46, "Ge": 1.2, "Cl": -0.74}, "mean_basin_volumes_Å3": {"Cs": 35.8, "Mn": 11.2, "Ge": 15.7, "Cl": 29.6}}, "structure": {"cell": {"a": 10.339}, "sites": [["Cs", "8c", 0.25, 0.25, 0.25], ["Mn", "4a", 0, 0, 0], ["Ge", "4b", 0.5, 0.5, 0.5], ["Cl", "24e", 0.2446, 0, 0]], "relaxed_in": "r²SCAN+U+rVV10 (U = 1.7 eV on Mn)", "starting_structure": "a calculated one from the Open Quantum Materials Database"}, "ground_state": {"method": "r²SCAN+U+rVV10", "program": "our DFT code", "energy_above_hull_meV_per_atom": 21, "magnetic_order": "antiferromagnetic"}, "repeats": [{"of": "Bader's analysis", "report": ["The program critic2 divided VASP's r²SCAN+U+rVV10 density of our DFT code's structure among the atoms by Bader's method.", "Bader charges, in e, as each element's mean: Cs +0.87, Mn +1.45, Ge +1.21 and Cl −0.73."]}], "run_times": {"this_property": ["Our DFT code, r²SCAN+U+rVV10 single point with Bader charges (20 atoms, 108 k-points, spin-polarised): 30 s on 16 vCPUs (Intel Xeon)."]}}